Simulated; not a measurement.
{"formula": "SrCu9Sn4", "space_group": "I4/mcm", "property": "surface energy and work function", "of": {"face": "(1 0 1)", "terminations": ["half a plane of Sr, with Cu at 0.22 Å beneath it as cut", "half a plane of Sr, with Cu at 0.22 Å beneath it as cut"]}, "method": {"name": "r²SCAN on a slab", "program": "dft", "known_error": "In our r²SCAN tests, work functions were 0.2 eV too low on average and up to 0.7 (37 faces of 16 crystals), and five elements' mean surface energies within 21% of measurement; compounds' are untested."}, "notes": ["The surface stress is rough: in our test on one face of a metal, it went from 0.8 to 1.9 N/m with the mesh and the thickness.", "The cut leaves half of one plane on each side, and a face that ends in a whole plane can have very different values.", "The cut breaks 21.5 Cu–Cu (2.53 to 2.95 Å), 21.5 Cu–Sn (2.68 to 2.76 Å), 12.3 Sr–Cu (3.59 to 3.63 Å), 6.1 Sr–Sn (3.51 Å) and 3.1 Sn–Sn (3.11 Å) bonds per nm², for the two new faces together.", "The slab's two sides end in the same planes, but their atoms may lie differently, so its energy and stress are their means, and any pair of numbers has one for each.", "The slab is bare and stoichiometric. A learned potential (PET-OMat) chose its cut and starting positions, from which r²SCAN relaxed it, with its middle held. A reconstruction may have been missed, and no other thickness was tried.", "The values leave out spin–orbit coupling."], "values": {"mean_surface_energy_J_per_m2": 1.11, "work_function_eV": [3.93, 3.94], "mean_tensile_surface_stress_averaged_over_directions_N_per_m": 0.6, "outer_atoms_move_out_from_slab_middle_A": [{"Sr": -0.21}, {"Sr": -0.21}]}, "structure": {"cell": {"a": 8.621, "c": 12.398}, "sites": [["Sr", "4a", 0, 0, 0.25], ["Cu", "4d", 0, 0.5, 0], ["Cu", "16k", 0.055, 0.2032, 0], ["Cu", "16l", 0.1077, 0.6077, 0.326], ["Sn", "16l", 0.1852, 0.6852, 0.1253]], "relaxed_in": "r²SCAN", "starting_structure": "a calculated one from the Materials Project", "slab": {"atoms": 112, "thickness_A": 14.2, "surface_cell": {"a": 8.69, "b": 14.97, "gamma": 90.6}}}, "ground_state": {"method": "r²SCAN", "program": "dft", "energy_above_hull_meV_per_atom": 0, "magnetic_order": "none"}, "notes_on_the_results": {"notes": ["Another cut of this face gives 1.11 J/m², as the mean of its two sides."]}, "run_times": {"this_property": ["The learned potential PET-OMat, first guess at the structure, which DFT may not use (28 atoms): 12 s on 4 vCPUs (AMD EPYC).", "The learned potential PET-OMat, screening and relaxations of candidate slabs, 3 runs (at most 112 atoms): from 2.7 min (1 face) to 4.8 min (12 faces) on 16 vCPUs (AMD EPYC), summing to 11 min.", "r²SCAN relaxation in a fixed cell, 2 runs (56 atoms, 25 k-points, cell with vacuum, 4 steps): 5 s each on one H100 GPU.", "r²SCAN relaxation in a fixed cell, 4 runs (cell with vacuum): from 63 s (56 atoms, 25 k-points, 5 steps) to 12 min (112 atoms, 15 k-points, 5 steps) on 16 vCPUs, summing to 19 min.", "r²SCAN single point, 5 runs: from 3.9 min (56 atoms, 49 k-points, cell with vacuum) to 10 min (28 atoms, 490 k-points) on 4 vCPUs, summing to 33 min.", "r²SCAN single point, 5 runs: from 2.6 min (56 atoms, 49 k-points, cell with vacuum) to 23 min (112 atoms, 28 k-points, cell with vacuum) on 16 vCPUs, summing to 37 min.", "Together these used 20 vCPU-hours and 10 s of an H100.", "These runs were for 6 cuts of its faces together."]}}